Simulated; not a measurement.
{"step": "CH3OH* → CH3* + OH*", "face": "Rh(111)", "about": "Part of a network of reactions for the thermal atomic layer deposition of Rh on itself. The slab was cut from the crystal at rev-vdW-DF2's lattice (a = 3.811 Å), and is 6.6 Å thick, with its lowest 50% of atoms held. In rev-vdW-DF2's tests of this slab with Cl, CO and an adatom, a finer k-mesh than the energies' moved an energy of adsorption by up to 0.01 eV (0.6%), a wider cell (where the site was the same) by 0.04 eV (2.1%), and more held layers by 0.06 eV (3.0%), where the percentages are of those energies' mean size. The clean slab has no moment in rev-vdW-DF2, but r²SCAN+rVV10 has a magnetic state that is 3 meV an atom lower, which isn't used.", "method": "Plane-wave PAW DFT in our DFT code. rev-vdW-DF2 made the structures and vibrations, from starts that learned potentials proposed, and r²SCAN+rVV10, optB88-vdW and RPBE are single points on those structures. optB88-vdW is close kin to rev-vdW-DF2, so their agreement shows little, and RPBE has no dispersion, so it binds large fragments too weakly. A star marks what is adsorbed. Each fragment is alone in its cell on a clean face, where a film that grows is crowded and rough. Energies are electronic, with no zero-point energy unless they say so. The slab is Rh64, with its lowest 32 atoms held, in a cell of 1.01 nm² by 25 Å, with a dipole correction. Its k-mesh is 2×2 shifted for structures and 3×3 shifted for energies, which are extrapolated from a Gaussian smearing of 0.2 eV. Each energy had a search for lower electronic states. rev-vdW-DF2's also tested for a magnet, and the other methods have spin only where it found one. Wavenumbers are with the slab held still, so by the reduced mass the stretch of a bond to one of its atoms is too low, by up to about half where that atom is much the lighter. Reactants and products are each at their lowest found, and apart, from runs that aren't among those timed here. Free molecules and solids were relaxed in rev-vdW-DF2 too, in cells and meshes of their own, and each method has one cutoff for them and the slab. Atoms count as bonded within 1.22 times the sum of their covalent radii plus 0.1 Å, and hollows of different stacking aren't told apart.", "search": "The learned potential PET-MAD began 18 scans and 40 guesses with the bonds half made, and refined the lowest, which it also tried at 24 other places. Another learned potential climbed from 32 copies of the lowest tops. DFT tried 3 of the lowest paths, and a lower one may exist. Moves between sites and conformers are taken to be faster than the step. One calculator jumped between all these structures, which is the likely cause of any warning on its trajectory's energy.", "known_errors": ["Against 15 barriers of small molecules on Ru, Rh, Ir and NiAl, derived from measurements (three are those of functionals that match molecular beams, one of them RPBE), the mean absolute error was 0.41 eV (46% of the mean size) in rev-vdW-DF2, 0.50 (55%) in r²SCAN+rVV10, 0.35 (39%) in optB88-vdW and 0.16 (18%) in RPBE. On average rev-vdW-DF2 put the 7 from the gas 0.56 eV (77%) too low, the 5 splittings on the surface 0.29 eV (31%) too low and the 3 recombinations 0.28 eV (22%) too high. In rev-vdW-DF2, 29 differences between them of over 0.2 eV (0.87 on average) were 58% off, and 86% had the right sign. So rev-vdW-DF2 missed our pass mark (0.2 eV and 25%, with differences under 50% off and 85% right in sign). RPBE met it. Trends between faces are barely tested. No measured case had a halogen, a precursor or a large ligand, or was on Mo or a silicide.", "A random 162 steps were searched again on PET-MAD alone, about three times as hard and from another seed. In rev-vdW-DF2 its top was over 0.1 eV lower (about 14% of a typical barrier) in 24, and that much higher in 11. Only 10 of the lower ones were converged saddles that lead to the products, and those were at most 0.5 eV lower.", "As a test of the program alone, VASP made r²SCAN+rVV10 single points on the same structures for 1099 steps of smaller fragments without spin. Its barriers differed from our DFT code's by a mean 0.004 eV (0.6% of their mean size), and by at most 0.03."], "outcome": "The top is a saddle that was converged on DFT's forces, with a negative curvature along its mode. DFT relaxations from its two sides gave the structures before and after it. Those could stop at 0.05 eV/Å, so either may be a shelf and no true minimum.", "top_above_the_reactants_eV": {"rev-vdW-DF2": 1.83, "r²SCAN+rVV10": 1.92, "optB88-vdW": 1.83, "RPBE": 1.99, "range": "0.16 eV, 8% of their mean size (0.09 eV without RPBE)"}, "top_above_the_free_molecule_eV": {"rev-vdW-DF2": 1.17, "r²SCAN+rVV10": 1.1, "optB88-vdW": 1.13, "RPBE": 1.96, "range": "0.86 eV, 64% of their mean size (0.07 eV without RPBE)", "signs": "agree"}, "reaction_energy_eV": {"rev-vdW-DF2": -0.21, "r²SCAN+rVV10": -0.43, "optB88-vdW": -0.08, "RPBE": 0.23, "range": "0.66 eV, 278% of their mean size (0.35 eV without RPBE)", "signs": "differ, but only by RPBE's"}, "rates": {"about": "By transition-state theory, at kT/h over the highest in free energy of the top and the two sides, with no tunnelling, diffusion or count of equivalent paths. Where two fragments meet, a constant is per site, and is to be multiplied by both coverages. The adsorbate's atoms vibrate harmonically on a rigid slab, with imaginary modes and those under 50 cm⁻¹ raised to that, which understates the entropy of what is loosely bound.", "°C": [200, 300, 400], "forward": {"rev-vdW-DF2_zero_point_change_to_the_top_eV": -0.13, "rev-vdW-DF2_prefactor_over_the_top_at_300_°C_per_s": "3.0e+12", "log10_rate_constant_per_s": {"rev-vdW-DF2": [-5.7, -2.5, -0.2], "r²SCAN+rVV10": [-6.7, -3.3, -0.9], "optB88-vdW": [-5.7, -2.4, -0.1], "RPBE": [-7.5, -3.9, -1.4], "range": [1.8, 1.5, 1.3], "range_without_RPBE": [1.0, 0.9, 0.8]}}, "backward": {"rev-vdW-DF2_zero_point_change_to_the_top_eV": 0.06, "rev-vdW-DF2_prefactor_over_the_top_at_300_°C_per_s": "3.6e+13", "log10_rate_constant_per_s": {"rev-vdW-DF2": [-8.8, -4.9, -2.1], "r²SCAN+rVV10": [-12.2, -7.6, -4.5], "optB88-vdW": [-7.5, -3.8, -1.2], "RPBE": [-5.9, -2.5, -0.1], "range": [6.3, 5.1, 4.4], "range_without_RPBE": [4.7, 3.8, 3.3]}}, "from_the_gas": {"about": "Of an ideal gas that is trapped at every collision, and then either leaves or takes this step, on 15 sites a nm².", "collisions_per_site_and_s_at_10_Pa": [14000.0, 13000.0, 12000.0], "log10_chance_per_collision": {"rev-vdW-DF2": [-15.3, -13.1, -11.5], "r²SCAN+rVV10": [-14.6, -12.5, -11.0], "optB88-vdW": [-14.9, -12.8, -11.2], "RPBE": [-23.8, -20.1, -17.5], "range": [9.2, 7.6, 6.5], "range_without_RPBE": [0.7, 0.6, 0.5]}}}, "in_rev-vdW-DF2": {"apart": {"CH3OH*": "O to 1 Rh", "CH3*": "C to 3 Rh", "OH*": "O to 3 Rh"}, "along_the_path": {"before": {"eV_against_the_top_on_the_structures_mesh": -1.79, "parting_C1–O5_Å": 1.45, "bonded": "O to 1 Rh"}, "top": {"eV_against_the_top_on_the_structures_mesh": 0.0, "parting_C1–O5_Å": 1.94, "bonded": "O to 2 Rh"}, "after": {"eV_against_the_top_on_the_structures_mesh": -1.74, "parting_C1–O5_Å": 2.92, "bonded": "C to 2 Rh; H to 1 Rh; O to 2 Rh"}}, "at_the_top": {"bonds_to_the_slab_Å": {"O5–Rh(s)": [2.16, 2.24]}, "own_bonds_Å": {"C1–H2": 1.09, "C1–H3": 1.1, "C1–H4": 1.09, "O5–H6": 0.99}, "bader_charge_e": -0.13, "bader_charges_e": {"C1": 0.03, "H2": 0.08, "H3": 0.07, "H4": 0.06, "O5": -0.9, "H6": 0.53}, "work_function_eV": {"clean": 5.43, "with_it": 4.73}, "d_band_centre_of_the_bonded_atoms_when_clean_eV": -1.77, "largest_move_of_a_slab_atom_Å": 0.19, "wavenumbers_cm-1": "564i 75 117 132 170 199 325 637 667 799 881 1105 1354 1363 2917 3079 3161 3389", "structure_Å": "C1 0.00 0.00 2.69; H2 0.37 -1.00 2.90; H3 -1.00 0.03 2.24; H4 0.15 0.75 3.46; O5 1.66 0.54 1.84; H6 1.70 1.50 2.06; Rh(s) 2.99 0.44 0.04; Rh(s) 0.27 0.46 0.19"}}, "notes": ["No barrier was sought between the gas and its adsorbed state."], "run_times": ["a search for a fragment's poses with the learned potential PET-MAD (70 atoms): 238 s on 16 vCPUs (AMD EPYC).", "a search for a step's saddles with the learned potential PET-MAD (70 atoms): 1,313 s on 16 vCPUs (AMD EPYC).", "rev-vdW-DF2 search for a saddle and its ends in our DFT code, with the learned potential PET-MAD choosing the steps, 2 runs (70 atoms): 356 to 782 s each on 16 vCPUs (AMD EPYC).", "rev-vdW-DF2 relaxation of a slab in our DFT code (64 atoms): 27 s on 16 vCPUs (AMD EPYC).", "rev-vdW-DF2 single point on a slab in our DFT code, with a search for lower electronic states, 3 runs (64 to 70 atoms): 18 to 278 s each on 16 vCPUs (AMD EPYC).", "r²SCAN+rVV10 single point on a slab in our DFT code, with a search for lower electronic states, 2 runs (64 to 70 atoms): 101 to 182 s each on 16 vCPUs (AMD EPYC).", "optB88-vdW single point on a slab in our DFT code, with a search for lower electronic states, 2 runs (64 to 70 atoms): 40 to 46 s each on 16 vCPUs (AMD EPYC).", "RPBE single point on a slab in our DFT code, with a search for lower electronic states, 2 runs (64 to 70 atoms): 29 to 40 s each on 16 vCPUs (AMD EPYC).", "searches for saddles and their ends with a learned potential, and not DFT (70 atoms): 26 s on one shared H100.", "rev-vdW-DF2 force constants of an adsorbate by finite differences in our DFT code (70 atoms): 450 s on 16 vCPUs (AMD EPYC)."]}